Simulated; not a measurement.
{"material": "Pnma IrSi(011) on Fdd2 Y₃Ge₅(010)", "family": "joints between two conductors", "design": {"substrate": "Y3Ge5", "film": "IrSi", "fit": 1}, "method": "One abrupt interface between two stoichiometric slabs in vacuum, at 0 K, with the film strained to the substrate. Indices are on the axes of each space group's standard setting. Each crystal was relaxed beforehand in r²SCAN+rVV10 in VASP. The learned potential PET-MAD ranked its faces and endings, and with D3 chose the arrangement, and but for magnetic metals and some other magnets set the film's thinning and inner displacements and each slab's far face, which DFT holds as they are. r²SCAN+rVV10 in our DFT code (PAW, 480 eV, dipole correction) relaxed up to 6 Å on each side of the interface, and the same atoms of each slab alone, for up to three pairs of endings. The values are those of the pair with the highest work of separation less the cost of its two cuts, which is the potential's less what the bare slabs gain in DFT.", "check_against_measurements": {"summary": "The works were compared with published values for 30 pairs. The 6 pairs of solid elements, whose values rest on estimated surface energies, were 0.27 J/m² off (root mean square), but the 24 of a metal on a carbide, nitride or boride, mostly measured as liquid drops and then raised by 28% (the median by which the solid metals' calculated surface energies exceed their liquids' measured surface tensions), were 1.3 J/m² too high on average, and their differences hardly beat predicting none (1.15 against 1.26 J/m²). The work functions of 41 faces, nearly all of elements, were 0.31 eV off, and 0.11 eV too low on average. Works between other compounds, and the distance, are unchecked. About a fifth of the library was added after this comparison: most of its magnets, ordered alloys and semimetals, every crystal of over 24 atoms, and those with Pr, Nd or a noble gas.", "properties": {"work of separation": {"bar": "missed, with an error in a change of 1.18 J/m², against a bar of 0.45 and 1.44 for predicting no change", "least_change_taken_as_resolved": "1.45 J/m²"}, "contact potential": {"bar": "missed, with an error in a change of 0.41 eV, against a bar of 0.30 and 0.82 for predicting no change", "least_change_taken_as_resolved": "0.45 eV"}}}, "warnings": ["Nothing tests how far the two crystals would react in time, or whether this interface could be grown. Other faces, endings or oxygen contents can give very different values."], "caution": "Some of these results are doubtful; see the notes after them.", "substrate": {"formula": "Y3Ge5", "space_group": "Fdd2", "lattice_lengths_A": [5.744, 17.311, 13.691], "face": "(010)", "cells_in_the_ending": 1, "outer_planes_before_relaxing": "YGe, Ge at 1.1 Å, YGe at 1.5 Å, YGe at 2.9 Å", "on_the_relaxed_bare_face": "each element's outermost atom lies at a depth of 0.0 Å for Ge and 0.3 Å for Y", "bare_work_function_eV": 3.62}, "film": {"formula": "IrSi", "space_group": "Pnma", "lattice_lengths_A": [5.529, 3.248, 6.244], "face": "(011)", "cells_in_the_ending": 1, "outer_planes_before_relaxing": "Si₂, Ir₄ at 0.9 Å, Si₂ at 1.8 Å, Si₂ at 2.9 Å", "on_the_relaxed_bare_face": "each element's outermost atom lies at a depth of 0.0 Å for Si and 0.6 Å for Ir", "note": "The lattice lengths are the unstrained crystal's, and the bare levels the strained film's.", "bare_work_function_eV": 4.81}, "fit": "2 cells of IrSi(011) on 2 of Y₃Ge₅(010), with [100] along [100], in 78.6 Å² and 112 atoms; the film is strained by +3.9% and −2.7% in the plane and −0.9% along its normal", "values": {"work_of_separation_J_per_m2": 2.28, "shortest_distance_across_A": 2.48, "contact_potential_eV": 1.19}, "standard_errors": {}, "definitions": {"work_of_separation_J_per_m2": "The energy to part the interface into two relaxed slabs, with the film still strained.", "shortest_distance_across_A": "The shortest distance between an atom of the substrate and one of the film.", "contact_potential_eV": "The film's work function less the substrate's, on the bare faces that join."}, "search": ["the learned potential PET-MAD, with D3's dispersion, relaxed 32 placings of 2 pairs of endings, and has a work of separation of 2.33 J/m² for this one", "Y₃Ge₅ ends, before relaxing and in one cell of its face, in YGe, Ge at 1.1 Å, YGe at 1.5 Å, YGe at 2.9 Å", "IrSi ends, before relaxing and in one cell of its face, in Si₂, Ir₄ at 0.9 Å, Si₂ at 1.8 Å, Si₂ at 2.9 Å"], "other_endings": ["in the same DFT with Y₃Ge₅ ending in Ge, YGe at 0.4 Å, YGe at 1.7 Å, Ge at 2.1 Å, which ranks 0.51 J/m² behind: contact potential +0.86 eV and work of separation 1.78 J/m², with a bare work function of 3.95 eV for Y₃Ge₅ and Si–Ge nearest across (its joined cell's furthest atom, of Y, moved 0.58 Å)"], "bonding": "shortest distance across 2.48 Å (Si–Ge, the film's atom first); contacts within 1.17 times their covalent radii and 0.7 Å of both atoms' shortest: Si–Ge 6.4 per nm² at 2.48–2.66 Å, Ir–Ge 6.4 per nm² at 2.53–2.94 Å, Si–Y 5.1 per nm² at 2.78–3.15 Å, Ir–Y 3.8 per nm² at 2.78–3.76 Å", "structure": {"cell_A": [[5.744, 0.0, 0.0], [0.0, 13.691, 0.0], [0.0, 0.0, 38.4]], "symbols": "Ge Y Ge Ge Y Ge Y Ge Ge Y Ge Ge Y Ge Y Ge Ge Y Ge Ge Y Ge Y Ge Ge Y Ge Ge Y Ge Y Ge Ge Y Ge Ge Y Ge Y Ge Ge Y Ge Ge Y Ge Y Ge Si Si Ir Ir Ir Ir Si Si Si Si Ir Ir Ir Ir Si Si Si Si Ir Ir Ir Ir Si Si Si Si Ir Ir Ir Ir Si Si Si Si Ir Ir Ir Ir Si Si Si Si Ir Ir Ir Ir Si Si Si Si Ir Ir Ir Ir Si Si Si Si Ir Ir Ir Ir Si Si", "substrate_atoms": 48, "positions_from_the_learned_potential_A": [[0.19, 5.75, 7.7], [0.03, 0.1, 7.99], [2.79, 1.3, 7.83], [4.24, 4.59, 9.11], [1.49, 3.54, 9.28], [4.55, 2.19, 9.54], [0.02, 6.86, 10.75], [2.91, 6.04, 10.76], [1.07, 2.11, 11.8], [4.23, 3.51, 12.18], [1.43, 4.59, 12.22], [2.87, 1.18, 13.53], [5.67, 0.1, 13.61], [5.4, 5.55, 13.93], [1.41, 3.43, 15.03], [4.27, 2.75, 15.09], [3.19, 5.48, 16.2], [2.91, 0.15, 16.4], [5.72, 1.21, 16.48], [1.28, 4.68, 18.09], [4.36, 3.4, 18.09], [1.75, 2.15, 18.26], [3.16, 6.77, 18.94], [0.17, 7.77, 19.33], [3.07, 12.6, 7.7], [2.9, 6.94, 7.99], [5.66, 8.15, 7.83], [1.37, 11.43, 9.11], [4.36, 10.39, 9.28], [1.68, 9.03, 9.54], [2.9, 0.01, 10.75], [0.04, 12.89, 10.76], [3.94, 8.95, 11.8], [1.36, 10.36, 12.18], [4.3, 11.43, 12.22], [5.74, 8.03, 13.53], [2.79, 6.95, 13.61], [2.53, 12.39, 13.93], [4.27, 10.27, 14.98], [1.36, 9.46, 15.15], [0.31, 12.35, 16.18], [0.13, 6.93, 16.46], [3.01, 8.07, 16.44], [4.18, 11.33, 17.72], [1.39, 10.27, 18.16], [4.11, 9.69, 19.6], [5.54, 0.03, 19.12], [2.72, 12.95, 19.09], [4.94, 7.98, 30.7], [4.09, 11.41, 30.7], [0.2, 9.99, 30.02], [3.09, 13.42, 30.03], [0.11, 12.85, 29.78], [3.17, 9.43, 29.78], [1.3, 8.0, 29.24], [1.98, 11.42, 29.24], [4.89, 9.29, 28.06], [4.13, 12.71, 28.06], [0.23, 11.28, 27.28], [3.04, 7.87, 27.28], [0.18, 7.33, 27.09], [3.09, 10.76, 27.09], [1.25, 9.31, 26.32], [2.03, 12.74, 26.32], [4.88, 10.53, 25.29], [4.14, 7.1, 25.3], [0.23, 12.48, 24.52], [3.04, 9.12, 24.59], [0.16, 8.52, 24.34], [3.11, 12.03, 24.32], [1.24, 10.52, 23.54], [1.98, 7.14, 23.63], [4.91, 11.85, 22.43], [4.18, 8.4, 22.54], [0.21, 6.95, 21.71], [3.05, 10.43, 21.9], [0.2, 9.84, 21.35], [3.03, 6.43, 21.68], [1.3, 11.87, 20.84], [2.1, 8.46, 20.91], [4.94, 1.14, 30.7], [4.09, 4.56, 30.7], [0.2, 3.15, 30.02], [3.09, 6.57, 30.03], [0.11, 6.0, 29.78], [3.17, 2.58, 29.78], [1.3, 1.15, 29.24], [1.98, 4.58, 29.24], [4.89, 2.44, 28.06], [4.13, 5.87, 28.06], [0.23, 4.44, 27.28], [3.04, 1.02, 27.28], [0.18, 0.49, 27.09], [3.09, 3.91, 27.09], [1.25, 2.47, 26.32], [2.03, 5.89, 26.32], [4.89, 3.68, 25.28], [4.15, 0.27, 25.29], [0.21, 5.65, 24.51], [3.05, 2.27, 24.54], [0.18, 1.71, 24.34], [3.09, 5.15, 24.35], [1.27, 3.71, 23.51], [2.05, 0.32, 23.58], [4.87, 4.97, 22.39], [4.16, 1.6, 22.4], [0.34, 0.14, 21.87], [2.99, 3.59, 21.76], [0.17, 2.99, 21.55], [3.17, 13.29, 21.54], [1.23, 4.95, 20.65], [2.04, 1.67, 20.73]], "relaxed_positions_A": [[0.19, 5.75, 7.7], [0.03, 0.1, 7.99], [2.79, 1.3, 7.83], [4.24, 4.59, 9.11], [1.49, 3.54, 9.28], [4.55, 2.19, 9.54], [0.02, 6.86, 10.75], [2.91, 6.04, 10.76], [1.07, 2.11, 11.8], [4.23, 3.51, 12.18], [1.43, 4.59, 12.22], [2.87, 1.18, 13.53], [5.67, 0.1, 13.61], [5.4, 5.55, 13.93], [1.43, 3.42, 15.02], [4.28, 2.74, 15.1], [3.11, 5.49, 16.26], [2.9, 0.12, 16.4], [5.71, 1.22, 16.51], [1.24, 4.7, 18.12], [4.34, 3.42, 18.17], [1.73, 2.16, 18.28], [3.14, 6.81, 18.93], [0.14, 7.74, 19.38], [3.07, 12.6, 7.7], [2.9, 6.94, 7.99], [5.66, 8.15, 7.83], [1.37, 11.43, 9.11], [4.36, 10.39, 9.28], [1.68, 9.03, 9.54], [2.9, 0.01, 10.75], [0.04, 12.89, 10.76], [3.94, 8.95, 11.8], [1.36, 10.36, 12.18], [4.3, 11.43, 12.22], [5.74, 8.03, 13.53], [2.79, 6.95, 13.61], [2.53, 12.39, 13.93], [4.28, 10.27, 14.95], [1.36, 9.47, 15.16], [0.28, 12.38, 16.2], [0.11, 6.93, 16.46], [3.0, 8.1, 16.45], [4.15, 11.27, 17.71], [1.36, 10.24, 18.16], [4.1, 9.71, 19.62], [5.5, 0.05, 19.15], [2.71, 12.95, 19.07], [4.96, 7.93, 30.76], [4.1, 11.36, 30.76], [0.21, 9.94, 30.08], [3.1, 13.37, 30.09], [0.12, 12.79, 29.84], [3.19, 9.37, 29.84], [1.31, 7.95, 29.3], [2.0, 11.37, 29.3], [4.91, 9.24, 28.12], [4.14, 12.66, 28.12], [0.25, 11.23, 27.34], [3.06, 7.81, 27.34], [0.2, 7.28, 27.15], [3.1, 10.7, 27.15], [1.26, 9.26, 26.38], [2.04, 12.69, 26.38], [4.9, 10.52, 25.34], [4.14, 7.08, 25.35], [0.25, 12.48, 24.55], [3.05, 9.1, 24.61], [0.18, 8.53, 24.38], [3.12, 12.01, 24.36], [1.25, 10.52, 23.56], [1.99, 7.14, 23.64], [4.91, 11.87, 22.44], [4.17, 8.42, 22.56], [0.25, 6.97, 21.79], [3.06, 10.44, 21.9], [0.2, 9.88, 21.39], [3.07, 6.46, 21.69], [1.31, 11.9, 20.84], [2.1, 8.5, 20.88], [4.96, 1.09, 30.76], [4.1, 4.51, 30.76], [0.21, 3.1, 30.08], [3.1, 6.52, 30.09], [0.12, 5.95, 29.84], [3.19, 2.53, 29.84], [1.31, 1.1, 29.3], [2.0, 4.53, 29.3], [4.91, 2.39, 28.12], [4.14, 5.81, 28.12], [0.25, 4.39, 27.34], [3.06, 0.97, 27.34], [0.2, 0.44, 27.15], [3.1, 3.86, 27.15], [1.26, 2.42, 26.38], [2.04, 5.84, 26.38], [4.91, 3.68, 25.33], [4.16, 0.26, 25.33], [0.22, 5.65, 24.51], [3.07, 2.26, 24.55], [0.2, 1.71, 24.37], [3.1, 5.15, 24.36], [1.27, 3.7, 23.54], [2.07, 0.31, 23.6], [4.88, 4.99, 22.4], [4.18, 1.61, 22.42], [0.36, 0.16, 21.91], [3.0, 3.61, 21.82], [0.17, 3.02, 21.56], [3.17, 13.32, 21.55], [1.28, 4.97, 20.68], [2.04, 1.69, 20.74]], "largest_force_eV_per_A": 0.04}, "notes_on_the_results": {"warnings": ["The joined cell has rearranged, moving an atom of Ge in Y₃Ge₅ by 1.7 Å, and another search could end elsewhere."]}, "run_times": ["structure search with the learned potential PET-MAD and D3 (112 atoms): 243 s on 16 vCPUs (AMD EPYC).", "r²SCAN+rVV10 relaxation of a slab in our DFT code, 5 runs (48 to 112 atoms): 86 to 652 s each on 16 vCPUs (Intel Xeon).", "r²SCAN+rVV10 single point of a slab in our DFT code, 5 runs (48 to 112 atoms): 61 to 268 s each on 16 vCPUs (AMD EPYC, Intel Xeon)."]}